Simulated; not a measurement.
{"formula": "CsNaGe2Cl6", "space_group": "C2/c", "property": "orbital make-up of the electronic states", "method": {"name": "r²SCAN+rVV10, with Löwdin's projections of the states", "program": "our DFT code", "known_error": "In our tests on 61 crystals, our DFT code and VASP agreed within 0.05 eV on a centre and 1 point on a share nine times in ten, but another choice of orbitals often changes a share by 10 to 60% of itself, and typically moves a centre by 0.1 eV, or by 0.3 for an early metal's d and 0.7 for a metal's p."}, "notes": ["Our DFT code projects the states on free atoms' orbitals, made orthogonal by Löwdin's method, and our own script averages over energy, so counts and shares are approximate.", "A shell's centre is the mean energy of the middle 80% of its filled states, over all its element's atoms, and its marks are the means around their 10% and 90% points. Its count includes its share of the bonds, so a formally empty shell has one too.", "Energies are from the valence-band top, and states are counted down to −17 eV. A shell may have gaps between its marks, so its centre is a mean and needn't be a level. Weight in a distant band can pull a mark far out, and the centre too.", "The shares of the highest filled and the lowest empty state are means over any states that are degenerate with them. Those within 0.3 eV can differ, since a flatter band nearby can outweigh that state.", "The rest of the states lies in shells that aren't named, such as most elements' outer s, or in no orbital, as between the atoms. Most metals' empty p shells aren't projected on, so their neighbours' counts and shares take in part of that weight.", "The empty d shell of Cs isn't projected on, so the other atoms' shares take in part of that weight.", "These states are calculated without spin–orbit coupling, which would split Cs 5p.", "The remaining notes are on the crystal's structure and ground state.", "The gap of a halide in r²SCAN+rVV10 is typically 25 to 35% too narrow, by our tests."], "caution": "The crystal's structure or ground state is in some doubt; see the notes after the results.", "values": {"filled_shells": {"Cs 5p": {"electrons_per_atom": 6.0, "centre_eV": -6.93, "lower_mark_eV": -7.2, "upper_mark_eV": -6.6}, "Ge 4s": {"electrons_per_atom": 1.8, "centre_eV": -5.4, "lower_mark_eV": -11.3, "upper_mark_eV": -0.1}, "Ge 4p": {"electrons_per_atom": 1.8, "centre_eV": null, "lower_mark_eV": null, "upper_mark_eV": -0.4}, "Cl 3p": {"electrons_per_atom": 5.5, "centre_eV": -2.21, "lower_mark_eV": -4.1, "upper_mark_eV": -1.0}}, "shares_within_0.3_eV_of_the_valence_band_top_percent": {"Cl 3p": 51, "Ge 4s": 29, "Ge 4p": 17, "the rest": 2}, "shares_within_0.3_eV_of_the_conduction_band_bottom_percent": {"Ge 4p": 61, "Cl 3p": 19, "Ge 4s": 3, "the rest": 17}, "shares_of_the_highest_filled_state_percent": {"Cl 3p": 50, "Ge 4s": 30, "Ge 4p": 19, "the rest": 1}, "shares_of_the_lowest_empty_state_percent": {"Ge 4p": 65, "Cl 3p": 17, "Ge 4s": 2, "the rest": 16}}, "structure": {"cell": {"a": 8.976, "b": 16.246, "c": 10.525, "beta": 128.24}, "sites": [["Cs", "4e", 0, 0.082, 0.25], ["Na", "4e", 0, 0.8005, 0.25], ["Ge", "8f", 0.0539, 0.3795, 0.1207], ["Cl", "8f", 0.1511, 0.2427, 0.1262], ["Cl", "8f", 0.1478, 0.0827, 0.6485], ["Cl", "8f", 0.1147, 0.4256, -0.048]], "relaxed_in": "r²SCAN+rVV10", "starting_structure": "a calculated one from the Alexandria database"}, "ground_state": {"method": "r²SCAN+rVV10", "program": "our DFT code", "energy_above_hull_meV_per_atom": 48, "magnetic_order": "none"}, "notes_on_the_results": {"notes": ["Part of Ge 4p lies far down, among the s bands, which pull its lower mark down to −14.6 eV, and can pull its centre too, which comes out at −4.20 eV, so neither is given as a value.", "The highest energy at which Cs 5p holds most of the states is −6.73 eV, with no empty range between that and the next filled states.", "The remaining notes are on the crystal's structure and ground state.", "The crystal's relaxation moved far from the starting structure."]}, "run_times": {"this_property": ["Our DFT code, r²SCAN+rVV10 single point with density of states (20 atoms, 48 k-points, 448-point k-mesh for the density of states): 72 s on 16 vCPUs (Intel Xeon)."]}}